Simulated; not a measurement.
{"material": "rutile TiO₂ with 2 Al for Ti and 1 O vacancy in 16 formula units, in the lowest arrangement found, as a (101) film strained 50% of the way to the lattice of MoO₂", "wanted": "its permittivity, soft modes and gap, as a capacitor's dielectric", "series": ["rutile TiO₂ with 2 Al for Ti and 1 O vacancy in 16 formula units, in the lowest arrangement found, as a (hkl) film strained 50% of the way to the lattice of MoO₂: the film's plane changes", "rutile TiO₂ with 2 Al for Ti and 1 O vacancy in 16 formula units, in the lowest arrangement found, as a (101) film strained 50% of the way to the lattice of an electrode: the electrode changes", "rutile TiO₂ with 2 Al for Ti and 1 O vacancy in 16 formula units, in the lowest arrangement found, as a (101) film strained towards the lattice of MoO₂: the share of the misfit changes", "rutile TiO₂ with n times 2 Al for Ti and 1 O vacancy, in the lowest arrangement found, as a (101) film strained 50% of the way to the lattice of MoO₂: the share changes"], "method": "Plane-wave PAW DFT in VASP 6.6.1 (a patched build, r10), at 0 K and without spin, in a neutral periodic cell, Ti₁₄Al₂O₃₁. It has a cutoff of 600 eV, mostly the GW potentials, a correction for Pulay stress, and 8 k-points, moved a quarter of a step off Γ. The learned potential PET-MAD relaxed all 44 distinct arrangements of the added and missing atoms, and the film keeps the stress-free cell's. It then searched for distortions from 33 shaken starts, and PBEsol relaxed its lowest 2 minima and went on from the lowest. The arrangements had two searches, of which the second and longer favoured symmetric ones, and replaced the first only if PBEsol put it 3 meV per formula unit lower. Each functional relaxed the atoms and the lattice itself, and went on downhill wherever a vibration at Γ was unstable, alone or with a strain, whose stiffness was taken from the learned potential. So only distortions with this cell's period were tried. The film is a bulk cell with no surfaces, which can stretch and shear out of its plane. Its strain is counted from the stress-free cell's lattice in the same functional, with the shear that its dopants' order gives it, and is positive in tension. The electrode gives only its lattice, which is relaxed in that functional without spin, in a cell that lets its Mo atoms pair. The misfit is between the two crystals' lattices, each averaged to its ideal phase's symmetry. Force constants are by central differences: along all 138 directions in PBEsol, and along the soft and polar ones (17 in r²SCAN+rVV10 and 18 in the LDA) in the others, with PBEsol's between the rest. Optical permittivities and Born charges are by perturbation theory, which VASP doesn't have for meta-GGAs. So each permittivity that is labelled r²SCAN+rVV10 has that functional's structure and forces, but PBEsol's optical part and Born charges on that structure. For fields of 1 MV/cm, the atoms are relaxed at fixed strain under the field's forces on their zero-field Born charges, with the symmetry that the field leaves. Gaps are on a finer mesh through Γ. A hybrid's is for the r²SCAN+rVV10 structure, as PBEsol's gap there plus the hybrid's change from it on a coarse mesh. The dielectric-dependent hybrid is PBE0 with its share of exact exchange set to 1 over PBEsol's mean optical permittivity there.", "definitions": "Permittivities are relative and at fixed strain, for one domain with classical ions at 0 K, and have no part from moving walls, hopping defects or carriers. a, b and c are the conventional axes of the ideal rutile structure, as this cell deforms them. Where it shears them, values along a, b and c are along the three perpendicular directions that lie nearest to them. A mean is a third of the trace. A numerical range is for every force constant being 0.1 eV/Å² stiffer or softer, and a permittivity is given as over a value where a direction that carries a dipole is too flat to resolve. The permittivity between two fields is the change in electric displacement over the change in field, each applied to the relaxed cell. An axis's soft mode is the lowest transverse vibration that gives at least a tenth of the ions' permittivity along it, or else the one that gives most. Where several give about a tenth, a slight change in the forces can change which that is. Even with no strain, a film's plane can split equal vibrations, and so their share. A negative frequency is an imaginary one. A polar distortion is one that allows a polarisation which the ions on their ideal sites wouldn't, and may be only a dopant's off-centring. Shifts are from the nearest ideal sites, less the anions' mean shift. Their polarisation has no part from the electrons, and includes that of the atoms that move around a dopant or vacancy, which isn't ferroelectricity. Space groups hold within 0.012 Å, and coordinations are Hoppe's effective ones. A cell's framework is the bonds of the cations on Ti's sites, up to 1.3 times each one's mean length. The cell counts as its phase while it keeps most of the ideal framework's bonds, gains few others, and keeps roughly its shape, so it may be tilted, distorted, or rebuilt around a dopant.", "known_errors": ["Against measurements, where the first method is judged by marks that were set beforehand. In these checks alone, a cell with any polar distortion counts as having a 1/ε of 0, since none of the measured crystals is ferroelectric.", "1/ε of rutile, anatase, SnO₂ and GeO₂ at room temperature, in r²SCAN+rVV10, PBEsol and the LDA: 7 values are off by a mean 27%, 31% and 21%, or with signs −23%, −31% and −19% (mark 20%). That misses.", "1/ε of rutile, titanates and BaZrO₃ under 50 K, in r²SCAN+rVV10, PBEsol and the LDA: 6 values are off by a mean 32%, 49% and 31%, or with signs −27%, −49% and −2.7% (mark 20%). That misses.", "1/ε between undoped oxides or their axes, in r²SCAN+rVV10, PBEsol and the LDA: 20 changes are off by 23%, 24% and 26% of their mean size (mark 50%); the sign is right in 20, 20 and 20 of 20 (mark 80%). That passes. Scored again afterwards, with each polar cell's own permittivity: 20 changes are off by 24%, 26% and 26% of their mean size; the sign is right in 20, 19 and 20 of 20.", "1/ε with doping or alloying, in rutile, perovskites and MgO, where Al in rutile has only a sign, in r²SCAN+rVV10, PBEsol and the LDA: 7 changes are off by 132%, 122% and 136% of their mean size (mark 50%); the sign is right in 8, 5 and 7 of 10 (mark 80%). That misses. Scored again afterwards, with each polar cell's own permittivity: 7 changes are off by 62%, 72% and 63% of their mean size; the sign is right in 8, 6 and 7 of 10.", "Anatase's soft mode under strain, with no measurement on strained rutile, in r²SCAN+rVV10, PBEsol and the LDA: 3 changes are off by 113%, 121% and 62% of their mean size (mark 50%); the sign is right in 3, 3 and 3 of 3 (mark 100%). That misses.", "SrTiO₃'s permittivity between ±1 MV/cm at room temperature, from a fit that is probably extrapolated, and which of two directions in rutile a field lowers more, in r²SCAN+rVV10, PBEsol and the LDA: 1 value is off by 39%, 54% and 17%, or with signs 39%, 54% and 17% (mark 30%); the sign is right in 1, 1 and 1 of 1 (mark 100%). That misses.", "Undoped oxides' soft modes at room temperature, in r²SCAN+rVV10, PBEsol and the LDA: 11 values are off by a mean 17%, 27% and 15%, or with signs −14%, −27% and −9% (mark 15%). That misses.", "Lattice constants from rutile to RuO₂, IrO₂ and SnO₂, in r²SCAN+rVV10, PBEsol and the LDA: 6 changes are off by 10%, 17% and 16% of their mean size (mark 20%); the sign is right in 6, 6 and 6 of 6 (mark 100%). That passes.", "Undoped oxides' lattice constants at room temperature, in r²SCAN+rVV10, PBEsol and the LDA: 12 values are off by a mean 0.2%, 0.3% and 1.2%, or with signs −0.2%, −0.3% and −1.2% (mark 0.5%). That passes.", "Undoped oxides' optical permittivity, which for the first method is PBEsol's on its structure, in r²SCAN+rVV10, PBEsol and the LDA: 7 values are off by a mean 15%, 16% and 15%, or with signs 15%, 16% and 15% (mark 10%). That misses.", "Undoped oxides' gaps, mostly optical ones, in HSE06, the dielectric-dependent hybrid, r²SCAN+rVV10, PBEsol and the LDA: 18 values are off by a mean 8%, 6%, 29%, 42% and 40%, or with signs −2.6%, 3.0%, −29%, −42% and −40% (mark 10%); 11 changes are off by 38%, 20%, 38%, 48% and 43% of their mean size (mark 50%); the sign is right in 10, 11, 10, 9 and 10 of 11 (mark 80%). That passes.", "Undoped rutile TiO₂ is much too soft here. Its permittivity in r²SCAN+rVV10 is about 270 along a and 440 along c, against a measured 90 and 167 at room temperature, and 115 and 251 at 4 K (Samara and Peercy). So it probably turns polar too readily with strain or dopants. In PBEsol even the stress-free crystal distorts, by its vibration at (½, ½, ¼), which the real one doesn't.", "A ferroelectric cell's permittivity is that of one frozen domain. So a dopant or strain that makes it more polar can lower it here, and yet raise it at room temperature, by bringing the Curie point nearer. No such permittivity has a check against measurements.", "A finer k-mesh moved a soft mode's force constant by up to 0.1 eV/Å² in rutile, anatase and SrTiO₃, which is about 3% of a permittivity of 100, and 30% of one of 1,000. Equivalent axes can differ by as much. Four cases were repeated whole on finer meshes, which moved their gaps by under 1%.", "In the first 63 repeats in Quantum ESPRESSO, with other potentials, PBEsol's 1/ε differed by a median 3%. Soft crystals differed more: KTaO₃'s permittivity was about 330 here and 2,500 there, and BaO's 109 and 75.", "A doped cell is one arrangement, and not an average over them. So the arrangement, and the cell's shape, can decide the sign of a change, and of a trend with the share.", "The learned potential slightly favours polar forms. Of the first 135 cells that were searched again from another seed, two ended lower, by 1 and 4 meV per formula unit. "], "doubts": ["Some of these results are doubtful; see the notes after them."], "static_permittivity_along_a_b_c": {"r²SCAN+rVV10": [81.0, 98.1, 192], "PBEsol": [92.4, 111, 147], "LDA": [89.5, 108, 212]}, "principal_static_permittivities": {"r²SCAN+rVV10": [75.0, 81.4, 215], "PBEsol": [66.8, 92.4, 191], "LDA": [74.0, 114, 221]}, "optical_permittivity_along_a_b_c": {"PBEsol on the r²SCAN+rVV10 structure": [5.93, 6.07, 7.52], "PBEsol": [5.87, 6.01, 7.37], "LDA": [6.01, 6.16, 7.61]}, "normal to the film": {"static_permittivity's_numerical_range": {"r²SCAN+rVV10": [165, 197], "PBEsol": [145, 171], "LDA": [169, 199]}, "permittivity_between_fields_of_±1_MV_per_cm": {"r²SCAN+rVV10": 214, "PBEsol": 246, "LDA": 207}, "polarisation_gained_in_each_field_uC_per_cm2": {"r²SCAN+rVV10": [10.98, 26.69], "PBEsol": [9.79, 33.66], "LDA": [10.32, 26.22]}, "energy_stored_in_each_field_J_per_cm3": {"r²SCAN+rVV10": [4.88, 6.33], "PBEsol": [4.32, 5.0], "LDA": [4.52, 4.95]}}, "soft_mode_along_a_b_c_per_cm": {"r²SCAN+rVV10": [77, 77, 77], "PBEsol": [75, 75, 75], "LDA": [77, 77, 77]}, "its_share_of_the_ions'_permittivity": {"r²SCAN+rVV10": [0.2, 0.3, 0.54], "PBEsol": [0.27, 0.42, 0.4], "LDA": [0.28, 0.38, 0.31]}, "the_cell's_lowest_and_highest_optical_vibration_per_cm": {"PBEsol": [75, 864]}, "gap_eV": {"r²SCAN+rVV10": 2.42, "PBEsol": 2.1, "LDA": 2.02, "HSE06": 3.61, "dielectric-dependent hybrid": 3.46}, "dielectric-dependent_hybrid's_share_of_exact_exchange": 0.154, "space_group": {"r²SCAN+rVV10": "P1, whose arrangement is itself polar", "PBEsol": "P1, whose arrangement is itself polar", "LDA": "P1, whose arrangement is itself polar"}, "a_b_c_A": {"r²SCAN+rVV10": [4.589, 4.708, 2.925], "PBEsol": [4.598, 4.713, 2.918], "LDA": [4.554, 4.675, 2.895]}, "angles_deg": {"r²SCAN+rVV10": [89.9, 91.6, 88.8], "PBEsol": [89.9, 91.5, 88.8], "LDA": [89.9, 91.7, 88.9]}, "volume_per_formula_unit_A3": {"r²SCAN+rVV10": 31.58, "PBEsol": 31.6, "LDA": 30.81}, "mean_polar_shift_of_Ti_along_a_b_c_A": {"r²SCAN+rVV10": [0.017, 0.023, 0.038], "PBEsol": [0.017, 0.024, 0.055], "LDA": [0.022, 0.028, 0.034]}, "as_a_film": {"normal_along_a_b_c": [0.54, -0.01, 0.84], "electrode's_a_c_A": {"r²SCAN+rVV10": [4.848, 2.781], "PBEsol": [4.846, 2.773], "LDA": [4.814, 2.758]}, "strain_of_a_c_that_sets_the_plane_percent": {"r²SCAN+rVV10": [3.06, -2.72], "PBEsol": [2.9, -2.72], "LDA": [3.07, -2.65]}, "mean_stress_in_the_plane_GPa": {"r²SCAN+rVV10": 6.6, "PBEsol": 5.7, "LDA": 6.8}, "energy_over_the_stress-free_cell_meV_per_formula_unit": {"r²SCAN+rVV10": 30.7, "PBEsol": 24.5, "LDA": 30.8}}, "what_explains_them_in_r²SCAN+rVV10": {"by_element": {"Al": {"mean_bond_A": 1.915, "shortest_bond_A": 1.857, "coordination": 5.9, "largest_shift_A": 0.08, "mean_PBEsol_born_charge_along_a_b_c_e": [3.86, 3.94, 3.51]}, "Ti": {"mean_bond_A": 1.941, "shortest_bond_A": 1.739, "coordination": 5.4, "largest_shift_A": 0.4, "mean_PBEsol_born_charge_along_a_b_c_e": [5.17, 5.35, 6.99]}, "O": {"largest_shift_A": 0.16, "mean_PBEsol_born_charge_along_a_b_c_e": [-2.58, -2.67, -3.38]}}, "framework's_bonds": {"ideal": 93, "lost": 0, "new": 0}, "cations_on_the_sites_beside_each_anion_vacancy": ["Ti Ti Ti"], "valence_edge": {"over_the_mean_potential_at_the_oxygen_cores_eV": 122.67, "elements'_shares": {"O": 0.97}}, "conduction_edge": {"over_the_mean_potential_at_the_oxygen_cores_eV": 125.09, "elements'_shares": {"Ti": 0.94, "O": 0.06}}}, "changes": {"from": "rutile TiO₂ with 2 Al for Ti and 1 O vacancy in 16 formula units, in the lowest arrangement found, as a (101) film at 0% biaxial strain", "1000 over the static permittivity normal to the film": {"r²SCAN+rVV10": 4.1, "PBEsol": 2.4, "LDA": 2.5, "methods_agree_on_the_sign": "yes"}, "1000 over the mean static permittivity": {"r²SCAN+rVV10": 5.4, "PBEsol": 2.8, "LDA": 2.2, "methods_agree_on_the_sign": "yes"}, "the permittivity between fields of ±1 MV/cm normal to the film": {"r²SCAN+rVV10": 27.0, "PBEsol": 11.0, "LDA": 32.0, "methods_agree_on_the_sign": "yes"}, "the gap, in eV": {"r²SCAN+rVV10": 0.11, "PBEsol": 0.09, "LDA": 0.09, "HSE06": 0.1, "dielectric-dependent hybrid": 0.16, "methods_agree_on_the_sign": "yes"}}, "r²SCAN+rVV10_structure": {"cell_A": [[4.392, 4.768, 5.906], [4.873, 4.748, -5.783], [-4.303, 4.648, -5.906]], "fractional_positions": {"Al": "0.1223 0.3663 0.0009; 0.3662 0.1247 0.0004", "Ti": "0.0121 0.0131 0.0001; 0.1227 0.8688 0.4957; 0.0042 0.4836 0.5111; 0.3726 0.6193 0.4948; 0.2482 0.2391 0.4988; 0.6287 0.3644 0.5050; 0.4944 0.9916 0.4933; 0.8777 0.1141 0.5061; 0.2745 0.7634 0.0008; 0.6302 0.9186 0.9986; 0.4680 0.4711 0.9985; 0.9138 0.6314 0.0000; 0.7622 0.2727 0.0008; 0.7485 0.7387 0.5006", "O": "0.0941 0.0985 0.4955; 0.2176 0.2745 0.6983; 0.4686 0.0242 0.7003; 0.0241 0.4760 0.2997; 0.1107 0.5911 0.9956; 0.2759 0.2233 0.3020; 0.1518 0.1502 0.0044; 0.3328 0.3391 0.9948; 0.5856 0.1171 0.9946; 0.0324 0.9708 0.8072; 0.2897 0.7221 0.8075; 0.1531 0.6506 0.5055; 0.3410 0.8511 0.4907; 0.5305 0.4817 0.8076; 0.2195 0.7754 0.1933; 0.4026 0.4021 0.5028; 0.5943 0.5985 0.4964; 0.7786 0.2240 0.8072; 0.4796 0.5299 0.1911; 0.6525 0.1518 0.5042; 0.8474 0.3456 0.5010; 0.7154 0.2861 0.1923; 0.9648 0.0283 0.1936; 0.7165 0.7720 0.7018; 0.9672 0.5238 0.6976; 0.5253 0.9749 0.3018; 0.4061 0.9098 0.0036; 0.7726 0.7267 0.2985; 0.8376 0.8425 0.9949; 0.9101 0.4042 0.0050; 0.9028 0.9006 0.5059"}}, "notes_on_the_results": {"doubts": ["The dopants have one of several orientations to the film, the same at every strain. In the stress-free cell, PBEsol's permittivity is 254 normal to this plane, and 218 to 254 over the planes that are equivalent without dopants or distortions.", "In r²SCAN+rVV10, PBEsol and the LDA a field of 1 MV/cm seems to switch the cell to another polarisation or form, which may even lie slightly lower, so the permittivity between the fields includes that jump, and may not be reversible.", "In r²SCAN+rVV10, PBEsol and the LDA the cell is polar, so its permittivity may be a frozen ferroelectric's, and far from that at room temperature."]}, "run_times": ["a search with the learned potential PET-MAD, 3 runs (12 to 47 atoms): 35 to 302 s each on 16 vCPUs (AMD EPYC, Intel Xeon).", "a search with the learned potential PET-MAD (47 atoms): 489 s on 32 vCPUs (AMD EPYC).", "PBEsol relaxation in VASP, 8 runs (47 atoms): 439 to 1,300 s each on 32 vCPUs (AMD EPYC, Intel Xeon).", "PBEsol forces on displaced atoms in VASP, 36 runs (47 atoms): 895 to 5,873 s each on 32 vCPUs (AMD EPYC, Intel Xeon).", "PBEsol relaxation in VASP (12 atoms): 153 s on 16 vCPUs (AMD EPYC).", "r²SCAN+rVV10 relaxation in VASP, 4 runs (47 atoms): 1,088 to 1,825 s each on 32 vCPUs (AMD EPYC).", "PBEsol permittivity and Born charges by perturbation theory in VASP, 3 runs (47 atoms): 2,969 to 4,740 s each on 32 vCPUs (AMD EPYC, Intel Xeon).", "r²SCAN+rVV10 forces on displaced atoms in VASP, 16 runs (47 atoms): 873 to 1,918 s each on 32 vCPUs (AMD EPYC, Intel Xeon).", "r²SCAN+rVV10 relaxation in VASP (12 atoms): 631 s on 16 vCPUs (AMD EPYC).", "r²SCAN+rVV10 relaxation under constant forces in VASP, 7 runs (47 atoms): 1,844 to 2,959 s each on 32 vCPUs (AMD EPYC, Intel Xeon).", "r²SCAN+rVV10 levels on a fine mesh in VASP (47 atoms): 1,352 s on 32 vCPUs (AMD EPYC).", "PBEsol relaxation under constant forces in VASP, 4 runs (47 atoms): 621 to 1,260 s each on 32 vCPUs (AMD EPYC, Intel Xeon).", "PBEsol levels on a fine mesh in VASP, 3 runs (47 atoms): 452 to 1,002 s each on 32 vCPUs (AMD EPYC, Intel Xeon).", "LDA relaxation in VASP, 2 runs (47 atoms): 813 to 993 s each on 32 vCPUs (AMD EPYC).", "LDA forces on displaced atoms in VASP, 7 runs (47 atoms): 435 to 1,643 s each on 32 vCPUs (AMD EPYC, Intel Xeon).", "LDA relaxation in VASP (12 atoms): 377 s on 16 vCPUs (AMD EPYC).", "LDA permittivity and Born charges by perturbation theory in VASP (47 atoms): 2,422 s on 32 vCPUs (AMD EPYC).", "LDA relaxation under constant forces in VASP, 3 runs (47 atoms): 547 to 1,250 s each on 32 vCPUs (AMD EPYC).", "LDA levels on a fine mesh in VASP (47 atoms): 907 s on 32 vCPUs (AMD EPYC).", "HSE06 single point in VASP, 2 runs (47 atoms): 1,530 to 1,633 s each on 32 vCPUs (AMD EPYC, Intel Xeon).", "dielectric-dependent hybrid single point in VASP (47 atoms): 1,414 s on 32 vCPUs (AMD EPYC)."]}